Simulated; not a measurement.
{"material": "amorphous Ge₃₅Se₆₅", "family": "infrared chalcogenide glasses", "design": {"base": "Ge", "second": "Se", "second_percent": 65, "third": null, "third_percent": 0, "fourth": null, "fourth_percent": 0}, "nominal_atomic_percent": {"Ge": 35.0, "Se": 65.0}, "method": "One cell of this glass, which learned potentials quenched from the melt and DFT then relaxed. One cell's values scatter about the glass's. The melts were cooled under a load, which was chosen to bring six trial glasses near their measured densities. So fast a quench leaves more disorder than a real glass has, and the composition may really crystallise or unmix. VASP then calculated the cells in r²SCAN+rVV10 at one k-point, without spin. A cell counts as relaxed if no force is over 0.15 eV/Å. A learned potential proposes how the ions follow a strain or a field, and directions in which it slides are pinned. That can leave one cell's modulus a fifth too high. The moduli are Voigt's averages, an upper bound. Neighbours are counted within 0.4 Å of the sum of their covalent radii but not across four-membered rings, and their means are over the atoms. The mean bond length averages each kind of bond's median. The formation energy is from the elements' crystals and molecules, whose runs had their own cutoff and k-meshes, with no correction. The electrons' responses are plain r²SCAN's. The spectrum is of independent electrons on a finer mesh, with the empty bands raised by HSE06's shift. Tauc's line is fitted where α is 100,000 to 400,000 per cm. The index is at 1550 nm, from that spectrum alone. The index leaves out the defects' absorption, below the Tauc gap or under 0.25 eV in r²SCAN. A nearly gapless cell's index can be a fifth from the others'.", "check_against_measurements": {"summary": "Against measurements on chalcogenide films and glasses, this method's mean error, and its root-mean-square error in a change, were: density 3% low and 4% (32 cases, and 1 with no value); Young's modulus 14% low and 20% (32 cases); index 7% high and 11% (18 cases); dielectric constant κ 4% high and 24% (8 cases, and 2 with no value); Tauc gap 22% low and 29% (27 cases). Over amorphous materials of all sorts, they were 1% high and 2% for 50 bond lengths, and 1% high and 13% for 53 coordination numbers. Between like materials the Tauc gap did no better than predicting no change. There were too few cases to judge dielectric constant κ. No formation energy or thermal conductivity was compared.", "properties": {"density": {"bar": "met", "least_change_taken_as_resolved": "10%"}, "Young's modulus": {"bar": "missed, with an error in a change of 20%, against a bar of 13% and 44% for predicting no change", "least_change_taken_as_resolved": "22%"}, "refractive index": {"bar": "missed, with an error in a change of 11%, against a bar of 3.5% and 22% for predicting no change", "least_change_taken_as_resolved": "13%"}, "mean bond length": {"bar": "missed, with an error in a change of 2.7% among films, against a bar of 2% and 22% for predicting no change", "least_change_taken_as_resolved": "4%"}, "mean coordination number": {"bar": "missed, with an error in a change of 13% (15% among films), against a bar of 10% and 69% for predicting no change", "least_change_taken_as_resolved": "17%"}}, "failed": {"Tauc gap, between like materials": "an error in a change of 29%, against a bar of 9% and 24% for predicting no change"}}, "atoms_in_the_cell": {"Ge": 35, "Se": 65}, "density_g_per_cm3": 4.218, "youngs_modulus_gpa": 14.802, "mean_coordination": 2.7, "mean_bond_length_angstrom": 2.385, "formation_energy_ev_per_atom": -0.205, "static_dielectric_constant": 8.361, "refractive_index": 2.53, "tauc_gap_ev": 1.461, "bulk_modulus_gpa": 10.243, "shear_modulus_gpa": 5.878, "electronic_dielectric_constant": 6.095, "hse06_gap_between_levels_at_gamma_ev": 1.29, "failures": [], "structure_from_the_learned_potential": {"cubic_cell_side_angstrom": 14.347, "positions_angstrom": {"Ge": [[3.39, 3.375, 13.827], [10.943, 7.661, 4.565], [2.693, 5.794, 5.164], [10.143, 12.805, 7.424], [9.173, 4.041, 11.868], [0.112, 1.94, 14.07], [6.444, 12.13, 13.063], [4.529, 11.337, 7.125], [7.696, 9.862, 11.563], [4.826, 0.837, 13.06], [8.46, 0.75, 12.88], [5.506, 10.041, 3.977], [2.271, 2.695, 7.143], [11.178, 2.292, 4.883], [1.447, 10.33, 8.997], [12.202, 10.355, 3.216], [11.994, 1.843, 12.228], [10.299, 1.857, 9.087], [8.193, 3.197, 3.733], [4.074, 0.326, 7.411], [9.882, 0.323, 3.822], [10.992, 7.57, 2.082], [0.101, 12.629, 0.763], [3.513, 7.193, 7.794], [0.778, 7.976, 11.548], [3.2, 6.246, 11.617], [7.805, 6.652, 3.334], [13.178, 2.311, 7.285], [8.992, 6.939, 10.069], [2.511, 11.434, 5.657], [7.455, 0.344, 6.204], [2.978, 11.452, 2.533], [10.628, 9.934, 9.788], [13.674, 11.116, 11.721], [14.051, 7.04, 3.344]], "Se": [[11.046, 7.687, 9.128], [7.21, 12.048, 10.836], [12.817, 6.354, 5.287], [7.994, 1.152, 2.579], [0.563, 11.14, 6.931], [12.831, 12.632, 13.393], [12.957, 12.679, 2.953], [12.406, 11.497, 9.73], [6.457, 4.711, 3.154], [3.793, 9.546, 8.687], [1.254, 0.302, 1.073], [8.546, 5.132, 8.632], [0.893, 5.636, 11.716], [10.973, 9.801, 1.28], [9.184, 6.328, 12.362], [0.467, 3.718, 8.269], [14.339, 9.404, 3.427], [9.037, 10.725, 8.238], [8.742, 12.96, 5.075], [4.251, 5.734, 9.517], [13.494, 1.75, 4.95], [4.644, 12.905, 8.886], [3.094, 1.983, 11.925], [8.819, 2.872, 13.906], [5.313, 11.834, 2.384], [11.104, 3.488, 6.998], [6.457, 10.359, 6.136], [14.284, 1.471, 11.739], [1.382, 6.9, 6.813], [1.746, 0.376, 6.945], [6.619, 8.558, 2.537], [1.975, 6.403, 2.967], [9.987, 9.766, 12.081], [12.505, 0.594, 8.723], [10.449, 3.92, 3.314], [10.978, 9.98, 5.202], [4.332, 2.473, 8.343], [4.841, 6.631, 5.897], [1.702, 10.862, 0.605], [4.239, 12.926, 13.376], [4.938, 2.062, 0.732], [8.893, 6.836, 5.439], [9.106, 6.389, 1.354], [3.013, 8.574, 12.042], [13.527, 9.057, 12.898], [7.893, 2.676, 6.042], [7.576, 3.571, 10.145], [3.079, 9.528, 4.154], [2.588, 3.446, 4.926], [0.179, 8.393, 9.291], [8.021, 13.341, 0.064], [10.935, 13.477, 2.005], [11.402, 3.761, 10.947], [10.384, 0.138, 11.567], [12.914, 6.37, 1.378], [1.978, 13.055, 3.987], [4.602, 5.33, 13.29], [5.252, 14.227, 5.401], [7.039, 8.272, 9.955], [6.5, 9.837, 13.618], [1.486, 11.774, 10.896], [8.241, 14.251, 8.37], [12.168, 2.312, 0.197], [1.33, 3.793, 0.572], [6.576, 1.009, 11.451]]}}, "structure_relaxed_by_dft": {"cubic_cell_side_angstrom": 14.457, "positions_angstrom": {"Ge": [[3.055, 3.268, 13.742], [11.148, 7.493, 4.76], [2.646, 5.819, 5.065], [10.019, 13.368, 8.011], [9.105, 4.065, 12.04], [14.405, 1.517, 14.072], [6.362, 12.273, 13.211], [4.547, 11.212, 7.03], [7.694, 10.045, 11.661], [4.676, 0.802, 13.082], [8.366, 0.74, 12.967], [5.55, 9.924, 3.955], [2.655, 2.64, 7.063], [11.254, 2.43, 5.479], [1.439, 10.374, 8.926], [12.305, 10.499, 3.989], [11.804, 1.703, 12.328], [10.62, 2.669, 8.088], [8.458, 3.161, 3.725], [4.275, 0.132, 7.156], [10.377, 0.51, 4.063], [11.13, 7.9, 2.303], [14.345, 12.322, 1.015], [3.45, 7.165, 7.751], [0.646, 7.978, 11.381], [3.067, 6.193, 11.505], [7.973, 6.592, 3.335], [13.65, 2.939, 7.494], [8.915, 7.029, 10.228], [2.614, 11.449, 5.51], [7.568, 0.398, 6.192], [3.023, 11.301, 2.325], [10.593, 10.147, 9.883], [13.725, 11.202, 11.692], [14.202, 7.223, 3.295]], "Se": [[10.917, 7.859, 9.238], [7.14, 12.239, 10.973], [13.088, 6.125, 5.12], [8.462, 1.052, 2.664], [0.697, 11.349, 6.885], [12.909, 12.506, 13.407], [12.804, 12.739, 4.576], [12.484, 11.567, 9.675], [6.748, 4.619, 2.903], [3.762, 9.515, 8.667], [1.301, 14.373, 0.65], [8.519, 5.161, 8.824], [0.745, 5.63, 11.534], [10.968, 10.263, 2.031], [9.06, 6.397, 12.517], [1.212, 3.638, 8.572], [0.004, 9.58, 3.567], [9.014, 11.09, 8.422], [9.212, 13.26, 5.427], [4.27, 5.733, 9.464], [13.674, 2.382, 5.154], [4.659, 12.833, 8.715], [2.942, 1.841, 11.841], [8.702, 2.84, 14.046], [5.385, 11.644, 2.296], [12.135, 4.697, 7.889], [6.537, 10.334, 6.079], [14.048, 1.326, 11.694], [1.316, 6.89, 6.752], [1.975, 0.383, 6.664], [6.669, 8.433, 2.548], [1.939, 6.39, 2.847], [9.99, 10.009, 12.186], [12.605, 1.123, 8.55], [10.669, 3.964, 3.645], [11.294, 9.561, 5.904], [4.751, 2.218, 8.143], [4.796, 6.64, 5.867], [1.873, 10.705, 0.44], [4.129, 12.999, 13.523], [4.67, 2.099, 0.605], [8.992, 6.743, 5.478], [9.357, 6.655, 1.409], [2.906, 8.532, 11.872], [13.562, 9.067, 12.75], [7.867, 2.75, 5.992], [7.445, 3.706, 10.345], [3.139, 9.468, 4.125], [2.731, 3.48, 4.838], [0.099, 8.463, 9.106], [7.805, 13.578, 0.151], [11.952, 13.797, 2.65], [11.316, 3.754, 11.257], [10.208, 0.026, 11.646], [12.999, 6.844, 1.286], [2.132, 12.992, 3.778], [4.335, 5.214, 13.229], [5.5, 14.197, 5.173], [7.011, 8.434, 10.069], [6.522, 9.963, 13.726], [1.488, 11.741, 10.858], [7.858, 0.154, 8.475], [12.108, 1.824, 0.24], [0.948, 3.633, 0.245], [6.474, 1.029, 11.533]]}}, "run_times": ["melt and quench on a learned NEP in LAMMPS, and an anneal on PET-MAD-S 1.6, 6 runs (100 atoms): 713 to 1,383 s each on 4 vCPUs (AMD EPYC, Intel Xeon).", "r²SCAN+rVV10 relaxation in VASP, 6 runs (100 atoms): 389 to 2,825 s each on 16 vCPUs (AMD EPYC, Intel Xeon).", "r²SCAN response to a field in VASP, 4 runs (100 atoms): 1,396 to 2,297 s each on 16 vCPUs (AMD EPYC).", "r²SCAN+rVV10 force constants in VASP, 4 runs (100 atoms): 418 to 488 s each on 16 vCPUs (AMD EPYC, Intel Xeon).", "r²SCAN+rVV10 elastic constants in VASP, 6 runs (100 atoms): 781 to 1,011 s each on 16 vCPUs (AMD EPYC, Intel Xeon).", "HSE06 levels in VASP, 4 runs (100 atoms): 139 to 210 s each on 16 vCPUs (AMD EPYC, Intel Xeon).", "r²SCAN optical spectrum in VASP, 4 runs (100 atoms): 366 to 671 s each on 16 vCPUs (AMD EPYC, Intel Xeon)."]}